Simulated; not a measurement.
{"material": "amorphous SiO₂/largely crystalline HfO₂ with an oxide layer of 75% Ag and 25% Mg", "family": "dipole layers between amorphous silica and largely crystalline hafnia", "design": {"dopant": "Mg", "codopant": "Ag", "share": 75}, "added_cations_1e14_per_cm2": {"Ag": 5.44, "Mg": 1.81}, "method": "Learned potentials made this structure. NEP89 quenched the two films, and PET-MAD relaxed them, and then, with every mass set to 25 u, melted the middle of the stack at 5000 K, held it at 3200 K for 4.5 ps, cooled it to 1400 K in 9 ps and then to 100 K, and relaxed it. r²SCAN at 500 eV (PAW, Γ point, dipole correction) then relaxed it for up to 12 steps, towards 0.12 eV/Å. Atoms tagged 0 stayed where the potentials put them, and those tagged 2 moved as one body. The undoped stacks' and crystalline oxides' values were calculated beforehand in the DFT code, with the same PAW files. A threshold shift is the vacuum step of a blank, which is the same stack with a layer of HfO₂, less this stack's.", "check_against_measurements": "This method missed its check: for six elements, differences between mean shifts were 0.32 V off, where 0.25 was allowed and predicting no change gives 0.44. That supports a large change's direction, and not its size. The other quantities are unchecked. No measured shift was compared for Ag.", "limits": "There is no silicon channel, gate metal or fixed charge, and the layer was put at the interface by hand. The potentials have no explicit long-range electrostatics. PET-MAD's energies favour large dipoles more than r²SCAN's do, so it probably exaggerates differences between layers. The slab's free faces can set its gap. The melt's height is fixed by an assumed volume for each oxide, which the added thickness mostly repeats.", "note": "This is one small glass. Its step scatters from glass to glass by 0.6 to 1.2 V, depending on the layer, so only the mean of many is a prediction. A state's shares are as the DFT code divides it among the atoms, and another division would give other shares.", "zero_of_the_shifts": "The blank only adds HfO₂ to HfO₂, which should shift nothing, yet its vacuum step lies 0.26 ± 0.05 V from that of the stack with no layer, for an unknown cause. So the zero of these shifts is unsure by about that much, and those from the blank were mostly more negative than the measured ones.", "threshold_shift_of_all_cells_V": {"mean": -0.831, "standard_error": 0.078, "cells": 123, "mean_from_the_stack_with_no_layer": -0.569}, "r2SCAN": {"vacuum_step_hafnia_less_silica_eV": -1.006, "slab_gap_eV": 2.416, "highest_filled_state_shares": {"Si": 0.01, "O": 0.41, "Hf": 0.02, "Ag": 0.56, "Mg": 0.0}, "lowest_empty_state_shares": {"Si": 0.04, "O": 0.42, "Hf": 0.04, "Ag": 0.48, "Mg": 0.02}, "threshold_shift_V": -0.599, "largest_force_left_eV_per_angstrom": 0.089, "dopants": {"Ag": {"effective_coordination_number": 3.81, "oxygen_bond_angstrom": 2.41, "share_of_its_oxygens_on_Si": 0.68, "share_of_its_oxygens_on_Hf": 0.68}, "Mg": {"effective_coordination_number": 4.57, "oxygen_bond_angstrom": 2.002, "share_of_its_oxygens_on_Si": 0.44, "share_of_its_oxygens_on_Hf": 0.78}}, "Si_O_Si_bridges": 39, "oxygens_on_one_Si": 18, "O_O_bonds": 0}, "structure_from_the_learned_potentials": {"cell_angstrom": [10.5, 10.5, 29.0], "elements": "Si Si O O Si O O Si O Si Si Si O O O O Si Si O O O O Si O O O O O Si O Si O O O O O Si O Si O Si O O O O O O O O O Si O Si Si Si Si O Si O O O O O Si Si O O O O O O Si O Hf O Hf O O O O O O O O O Hf O Hf Hf O O O O O O Hf Hf O Hf Hf O O O O O O Hf Hf O Hf Hf Hf O O Hf O Hf O O Hf O Hf O O Hf Hf O Hf O O O O O O Hf O O O O Hf O Hf O O O Ag Ag Mg Ag Ag O Mg O O Ag O Ag", "tags": "0110000100011010001011010101101001010110101110000001011100011110110101012221211111212112122112121111211222211121222122222222121122211122112211111111111111111", "positions_angstrom": [[4.136, 7.156, 6.69], [8.919, 9.608, 14.611], [7.452, 1.528, 16.33], [8.192, 3.64, 9.008], [0.783, 10.255, 6.342], [3.46, 0.611, 9.374], [5.888, 6.121, 8.908], [2.814, 6.454, 11.045], [10.328, 5.417, 8.286], [1.398, 2.364, 6.835], [1.23, 7.497, 6.261], [5.826, 7.406, 18.484], [7.975, 7.546, 11.952], [1.045, 3.868, 6.411], [2.744, 2.617, 10.609], [9.166, 0.664, 9.207], [3.33, 0.616, 7.766], [4.938, 7.411, 9.305], [5.83, 4.744, 13.148], [4.761, 0.127, 7.227], [6.226, 2.142, 13.388], [4.698, 4.025, 15.504], [5.347, 4.935, 7.886], [2.792, 0.288, 12.136], [4.253, 4.158, 8.795], [4.415, 6.384, 14.872], [7.31, 9.97, 7.443], [1.556, 6.454, 10.048], [9.321, 6.834, 11.526], [4.71, 5.647, 6.57], [8.758, 3.834, 10.517], [0.608, 2.029, 8.216], [0.932, 1.259, 5.706], [1.0, 0.64, 10.393], [3.703, 7.352, 8.248], [3.4, 4.974, 11.156], [5.804, 9.42, 7.511], [5.26, 3.169, 11.058], [5.543, 5.206, 14.721], [8.168, 1.87, 7.061], [10.458, 1.569, 9.618], [9.794, 10.191, 6.938], [7.572, 10.176, 13.958], [7.697, 3.382, 11.656], [10.455, 6.872, 12.71], [0.265, 6.257, 5.817], [1.03, 7.616, 7.89], [5.348, 8.243, 6.443], [2.071, 10.156, 7.36], [5.714, 8.797, 9.015], [7.937, 3.423, 7.434], [10.011, 2.795, 10.567], [8.584, 0.428, 7.685], [2.572, 0.996, 10.709], [3.919, 3.699, 10.343], [1.334, 7.073, 13.609], [6.418, 3.913, 7.258], [10.377, 4.962, 6.724], [2.784, 7.264, 5.833], [4.188, 7.366, 10.723], [1.515, 5.824, 14.663], [9.234, 5.282, 10.997], [9.61, 0.318, 15.647], [0.256, 6.779, 9.055], [6.206, 3.336, 12.368], [6.996, 5.646, 15.309], [2.973, 2.084, 7.137], [9.744, 7.539, 10.043], [0.846, 8.879, 5.49], [2.51, 6.986, 12.498], [8.918, 4.305, 6.48], [9.044, 1.766, 16.285], [3.513, 0.325, 23.445], [10.133, 7.322, 21.982], [5.999, 2.073, 21.682], [0.225, 4.013, 17.603], [5.997, 5.572, 21.689], [2.242, 7.303, 19.612], [4.636, 0.285, 19.638], [6.999, 2.752, 18.629], [4.963, 7.342, 19.869], [10.03, 9.626, 13.422], [0.748, 9.071, 21.69], [7.325, 8.12, 18.29], [0.746, 5.574, 21.695], [0.617, 7.367, 18.28], [8.635, 8.246, 15.462], [2.22, 2.074, 23.074], [5.98, 0.994, 17.845], [8.762, 3.822, 23.45], [8.723, 2.078, 21.486], [4.743, 8.41, 17.764], [9.884, 0.316, 19.925], [3.476, 2.08, 21.49], [3.993, 5.381, 17.772], [10.133, 3.823, 21.979], [3.299, 2.098, 19.393], [1.926, 3.578, 19.174], [7.984, 6.744, 16.627], [0.915, 10.483, 17.266], [5.998, 9.072, 21.687], [9.936, 7.501, 19.849], [9.805, 3.677, 19.437], [3.474, 9.071, 21.493], [3.511, 3.822, 23.448], [8.72, 5.572, 21.494], [2.219, 5.572, 23.079], [3.39, 9.022, 19.174], [9.628, 5.934, 17.336], [8.75, 9.201, 19.4], [2.219, 9.071, 23.077], [1.376, 0.016, 13.65], [8.762, 0.325, 23.44], [8.76, 7.323, 23.452], [7.468, 9.071, 23.075], [5.187, 0.201, 16.186], [10.136, 0.323, 21.973], [6.321, 3.821, 23.5], [3.47, 5.572, 21.492], [7.47, 2.074, 23.07], [3.51, 7.322, 23.447], [4.886, 0.323, 21.976], [6.323, 0.325, 23.5], [1.07, 3.821, 23.506], [2.952, 5.324, 19.429], [7.468, 5.571, 23.077], [4.491, 2.36, 17.847], [8.672, 2.022, 19.423], [1.073, 0.324, 23.5], [1.07, 7.325, 23.51], [6.32, 7.323, 23.502], [2.175, 0.478, 18.779], [9.986, 9.056, 17.765], [1.642, 8.476, 14.329], [4.882, 3.822, 21.975], [8.722, 9.069, 21.492], [4.478, 3.898, 19.907], [1.832, 3.521, 16.403], [0.748, 2.074, 21.687], [4.883, 7.32, 21.976], [9.51, 3.284, 15.994], [2.975, 5.13, 16.044], [7.483, 0.237, 19.004], [1.999, 8.763, 17.602], [9.946, 1.625, 17.708], [5.898, 7.153, 12.473], [0.892, 3.759, 13.934], [5.592, 4.139, 18.2], [3.546, 1.918, 15.59], [4.113, 8.71, 15.447], [6.407, 5.996, 17.892], [6.33, 0.865, 14.771], [1.87, 0.381, 15.592], [0.534, 1.749, 13.392], [8.883, 1.826, 13.097], [1.539, 5.662, 17.714], [8.337, 9.807, 11.612]]}, "structure_after_r2SCAN": {"cell_angstrom": [10.5, 10.5, 29.0], "elements": "Si Si O O Si O O Si O Si Si Si O O O O Si Si O O O O Si O O O O O Si O Si O O O O O Si O Si O Si O O O O O O O O O Si O Si Si Si Si O Si O O O O O Si Si O O O O O O Si O Hf O Hf O O O O O O O O O Hf O Hf Hf O O O O O O Hf Hf O Hf Hf O O O O O O Hf Hf O Hf Hf Hf O O Hf O Hf O O Hf O Hf O O Hf Hf O Hf O O O O O O Hf O O O O Hf O Hf O O O Ag Ag Mg Ag Ag O Mg O O Ag O Ag", "tags": "0110000100011010001011010101101001010110101110000001011100011110110101012221211111212112122112121111211222211121222122222222121122211122112211111111111111111", "positions_angstrom": [[4.136, 7.156, 6.69], [8.868, 9.457, 14.203], [7.44, 1.35, 15.983], [8.192, 3.64, 9.008], [0.783, 10.255, 6.342], [3.46, 0.611, 9.374], [5.888, 6.121, 8.908], [2.818, 6.479, 11.024], [10.328, 5.417, 8.286], [1.398, 2.364, 6.835], [1.23, 7.497, 6.261], [5.789, 7.288, 18.064], [7.833, 7.559, 11.801], [1.045, 3.868, 6.411], [2.624, 2.657, 10.509], [9.166, 0.664, 9.207], [3.33, 0.616, 7.766], [4.938, 7.411, 9.305], [5.756, 4.652, 12.899], [4.761, 0.127, 7.227], [6.29, 2.034, 13.202], [4.762, 4.031, 15.318], [5.347, 4.935, 7.886], [2.794, 0.373, 12.114], [4.253, 4.158, 8.795], [4.4, 6.356, 14.544], [7.31, 9.97, 7.443], [1.547, 6.436, 10.03], [9.201, 6.859, 11.453], [4.71, 5.647, 6.57], [8.766, 3.843, 10.488], [0.608, 2.029, 8.216], [0.932, 1.259, 5.706], [0.99, 0.613, 10.37], [3.703, 7.352, 8.248], [3.364, 4.973, 11.17], [5.804, 9.42, 7.511], [5.142, 3.004, 10.967], [5.53, 5.177, 14.422], [8.168, 1.87, 7.061], [10.462, 1.577, 9.615], [9.794, 10.191, 6.938], [7.397, 9.842, 13.671], [7.637, 3.349, 11.514], [10.324, 6.88, 12.64], [0.265, 6.257, 5.817], [1.03, 7.616, 7.89], [5.348, 8.243, 6.443], [2.071, 10.156, 7.36], [5.714, 8.797, 9.015], [7.937, 3.423, 7.434], [10.026, 2.815, 10.546], [8.584, 0.428, 7.685], [2.552, 1.032, 10.667], [3.847, 3.706, 10.316], [1.2, 7.135, 13.491], [6.418, 3.913, 7.258], [10.377, 4.962, 6.724], [2.784, 7.264, 5.833], [4.183, 7.359, 10.708], [1.448, 5.876, 14.509], [9.194, 5.29, 10.971], [9.575, 0.181, 15.213], [0.256, 6.779, 9.055], [6.159, 3.248, 12.2], [7.002, 5.663, 14.923], [2.973, 2.084, 7.137], [9.704, 7.545, 9.992], [0.846, 8.879, 5.49], [2.405, 7.109, 12.415], [8.918, 4.305, 6.48], [9.024, 1.626, 15.883], [3.493, 0.226, 23.04], [10.113, 7.224, 21.576], [5.979, 1.974, 21.276], [0.198, 3.906, 17.21], [5.976, 5.473, 21.284], [2.215, 7.213, 19.238], [4.629, 0.188, 19.243], [6.952, 2.648, 18.227], [4.963, 7.279, 19.471], [9.913, 9.619, 12.964], [0.727, 8.972, 21.284], [7.289, 8.029, 17.873], [0.725, 5.475, 21.29], [0.602, 7.272, 17.9], [8.73, 8.092, 15.076], [2.2, 1.975, 22.668], [5.931, 0.89, 17.502], [8.741, 3.723, 23.045], [8.702, 1.979, 21.081], [4.703, 8.283, 17.342], [9.864, 0.21, 19.513], [3.455, 1.981, 21.084], [3.965, 5.379, 17.46], [10.112, 3.724, 21.573], [3.263, 1.994, 18.999], [1.886, 3.446, 18.767], [8.002, 6.67, 16.285], [0.898, 10.376, 16.949], [5.977, 8.973, 21.281], [9.909, 7.401, 19.454], [9.777, 3.557, 19.031], [3.453, 8.972, 21.088], [3.491, 3.724, 23.043], [8.699, 5.473, 21.088], [2.199, 5.473, 22.673], [3.38, 8.907, 18.782], [9.622, 5.81, 16.96], [8.718, 9.104, 19.005], [2.198, 8.972, 22.672], [1.222, 0.065, 13.431], [8.741, 0.226, 23.035], [8.74, 7.224, 23.046], [7.448, 8.972, 22.669], [5.103, 0.09, 15.867], [10.116, 0.224, 21.568], [6.3, 3.723, 23.094], [3.45, 5.473, 21.086], [7.45, 1.975, 22.665], [3.49, 7.223, 23.041], [4.865, 0.224, 21.57], [6.302, 0.226, 23.094], [1.05, 3.722, 23.1], [2.894, 5.209, 19.074], [7.448, 5.472, 22.671], [4.433, 2.252, 17.45], [8.63, 1.916, 19.02], [1.052, 0.225, 23.094], [1.05, 7.226, 23.104], [6.3, 7.224, 23.097], [2.154, 0.342, 18.45], [9.952, 8.947, 17.386], [1.41, 8.548, 14.239], [4.862, 3.724, 21.569], [8.702, 8.97, 21.086], [4.434, 3.79, 19.501], [1.834, 3.48, 15.999], [0.728, 1.976, 21.281], [4.862, 7.222, 21.57], [9.473, 3.16, 15.614], [2.951, 5.106, 15.744], [7.442, 0.134, 18.657], [1.991, 8.657, 17.215], [9.913, 1.488, 17.307], [6.113, 7.822, 13.26], [0.815, 3.797, 13.665], [5.526, 4.032, 17.723], [3.579, 1.927, 15.124], [3.914, 8.744, 15.072], [6.397, 5.882, 17.499], [6.29, 0.661, 14.476], [1.823, 0.453, 15.327], [0.373, 1.772, 13.155], [8.723, 1.798, 12.96], [1.513, 5.546, 17.392], [8.309, 9.78, 11.165]]}, "run_times": ["melt and quench of 2 cells with the learned potential PET-MAD, 64 runs (157 atoms): 2,581 to 6,597 s each on 4 vCPUs (AMD EPYC, Intel Xeon).", "r²SCAN relaxation, 125 runs (157 atoms): 120 to 1,118 s each on 16 vCPUs (AMD EPYC, Intel Xeon).", "HSE06 single point, 4 runs (157 atoms): 373 to 488 s each on 16 vCPUs (AMD EPYC)."]}